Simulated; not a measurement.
{"material": "F-43m BN(110) on P4₂/mnm IrO₂(100)", "what": "A dielectric film's permittivity, and the inverse capacitance of its ideal interface, calculated in r²SCAN+rVV10", "check_against_measurements": "The interface capacitance from this method failed its check against measurements, so it is only an ideal, abrupt interface's and shouldn't be taken for a real device's. On six measured capacitors it did worse than guessing, being about 60 m²/F too low for two of amorphous Al₂O₃, for which sapphire stood in, and from 7 too low to 9 too high for the others. The permittivities were far better than guessing, but also missed the bars that were set beforehand: the static one through a few crystals with soft modes, and the electronic one narrowly.", "cell": {"method": "Both lattices are from r²SCAN+rVV10 in VASP, and the electrode is strained to fit the film. This is the pair's smallest fit, whose faces needn't be those that would grow. The learned potential PET-MAD, with D3's dispersion, relaxed 32 placings and chose the endings and how the two lie. r²SCAN+rVV10 in our DFT code then relaxed the stack to 0.01 eV/Å, within any symmetry that it nearly had, and with the electrode's last 3 Å held where that potential left it. The DFT runs have no spin. It wasn't searched for unstable modes, and nothing tests whether the two would react.", "film": {"bulk_lattice_lengths_A": [3.611, 3.611, 3.611], "atoms": 102, "thickness_between_outer_atoms_A": 20.5, "plane_at_the_interface_before_relaxing": "3 B and 3 N"}, "electrode": {"bulk_lattice_lengths_A": [4.47, 4.47, 3.159], "atoms": 36, "thickness_between_outer_atoms_A": 13.5, "plane_at_the_interface_before_relaxing": "2 O", "strain_in_the_plane": "−1.0% and −1.1%"}, "shortest_distance_across": "1.53 Å, from the electrode's O to the film's B"}, "definitions": "The permittivity is along the film's normal. For a film of thickness t, 1/C per area is t/(ε ε₀) plus this one interface's inverse capacitance, and a capacitor's other interface adds its own. t counts from where the film would begin if all its atoms had the density of its middle, and each Å by which that plane is moved into the film adds 11.29/ε m²/F. A negative value only means that the film acts thinner than t. The added oxide thickness is the same quantity in Å of SiO₂. The electrode's imperfect screening is included. A small part of that, the Fermi level's rise within its bands, was worked out from its levels outside the program. Here t counts from 0.47 Å above the electrode's highest atom. Our DFT code's own output counts t from the input's dielectric_boundary, midway between the two sides, and lacks that small part, so it prints another value.", "with_relaxed_ions": {"method": "r²SCAN+rVV10, on 6×4 k-points with 0.15 eV of Gaussian smearing. A charged sheet over the film draws in 3×10¹² electrons per cm², and the values come from a straight line through the potential's change in the film. The ions relax in its field, at 0 K, with the film free along its normal and in shear but clamped in its plane. Constant forces cancel those that the first relaxation left.", "program": "Our DFT code (PAW, 500 eV)", "known_error": "The permittivity was a median of 4% from measurements at room temperature, on 39 crystals, but four of the five measured above 30 came out 18 to 110% too high. The inverse capacitance failed its check, and in trials on about 40 stacks a thicker film, a tighter relaxation or an electrode's finer k-mesh moved it by up to 0.8 m²/F, but for one that then fell into another structure.", "errors_from_the_lines_bend_and_any_leak_alone": {"permittivity": 0.03, "inverse_capacitance_m2_per_F": 0.08}, "static_permittivity": 7.14, "inverse_interface_capacitance_m2_per_F": -2.1, "added_oxide_thickness_A": -0.7}, "with_frozen_ions": {"method": "r²SCAN+rVV10, on 6×4 k-points with 0.15 eV of Gaussian smearing. A charged sheet over the film draws in 3×10¹² electrons per cm², and the values come from a straight line through the potential's change in the film. The ions are frozen.", "program": "Our DFT code (PAW, 500 eV)", "known_error": "The permittivity was 5% too high on average, against 36 measured crystals. This inverse capacitance wasn't compared with measurements. A k-mesh twice as fine moved it by up to 0.3 m²/F on ten electrodes. VASP repeated it within 0.5 on five of the six stacks that had a value in both codes.", "errors_from_the_lines_bend_and_any_leak_alone": {"permittivity": 0.03, "inverse_capacitance_m2_per_F": 0.2}, "electronic_permittivity": 4.48, "inverse_interface_capacitance_m2_per_F": -1.8, "added_oxide_thickness_A": -0.6}, "bulk_crystal": {"method": "The dielectric response of the film's bulk crystal in r²SCAN+rVV10, along the film's normal, at 0 K and in a fixed cell", "program": "our DFT code", "known_error": "Against measurements, the electronic value was 5% too high on average (41 crystals). The static one was a median of 5% off (43), but up to 60% too high where a mode is soft, and over three times too high in rutile.", "pressure_at_this_lattice_GPa": -1.2, "static_permittivity": 6.94, "electronic_permittivity": 4.47}, "structure": {"about": "As relaxed above. The first 102 atoms are the film's.", "cell_in_the_plane_A": [[2.553, 3.611], [-5.106, 3.611]], "symbols": "B N B N B N B N B N B N B N B N B N B N B N B N B N B N B N B N B N B N B N B N B N B N B N B N B N B N B N B N B N B N B N B N B N B N B N B N B N B N B N B N B N B N B N B N B N B N B N B N B N B N B N O Ir O O Ir O O Ir O O Ir O O Ir O O Ir O O Ir O O Ir O O Ir O O Ir O O Ir O O Ir O", "positions_A": "-2.59 3.32 40.77; -3.86 2.65 40.98; -1.31 5.30 39.76; -2.59 4.42 39.74; -2.59 7.10 38.42; -1.31 6.21 38.43; -1.31 5.31 37.16; -2.59 4.40 37.16; -2.59 7.11 35.88; -3.86 2.60 35.88; -1.31 5.31 34.60; -2.59 4.40 34.60; -2.59 7.11 33.33; -1.31 6.21 33.33; -1.31 5.31 32.05; -2.59 4.40 32.05; -2.59 3.50 30.78; -1.31 6.21 30.78; -1.31 5.31 29.50; -2.59 4.40 29.51; -2.59 7.11 28.23; -1.31 6.21 28.23; -1.31 5.31 26.96; -2.59 4.40 26.96; -2.59 3.50 25.68; -3.86 2.60 25.68; -1.31 5.31 24.41; -2.58 4.41 24.42; -2.58 3.51 23.15; -3.85 2.60 23.14; -1.29 5.32 21.82; -2.57 4.43 21.91; -2.59 3.55 20.66; -3.85 2.71 20.64; -2.59 6.93 40.77; 1.24 2.65 40.98; -3.86 5.30 39.76; -0.03 0.81 39.74; -0.03 3.49 38.42; 1.24 2.59 38.43; -3.86 5.31 37.16; -0.03 0.79 37.16; -0.03 3.50 35.88; 1.24 2.60 35.88; -3.86 5.31 34.60; -0.03 0.79 34.60; -0.03 3.50 33.33; 1.24 2.60 33.33; -3.86 5.31 32.05; -0.03 0.79 32.05; -5.14 3.50 30.78; 1.24 2.60 30.78; -3.86 5.31 29.50; -0.03 0.79 29.50; -0.03 3.50 28.23; 1.24 2.60 28.23; -3.86 5.31 26.96; -0.03 0.79 26.95; -5.14 3.50 25.68; 1.24 2.60 25.68; -3.87 5.30 24.42; -0.04 0.79 24.40; -2.59 7.09 23.16; 1.23 2.59 23.15; -3.86 5.26 21.89; -0.06 0.80 21.83; -2.57 6.91 20.82; 1.26 2.53 20.68; -0.03 3.32 40.77; -1.31 2.65 40.98; -1.31 1.69 39.76; -0.03 4.42 39.74; -2.59 3.49 38.42; -1.31 2.59 38.43; -1.31 1.70 37.16; -0.03 4.40 37.16; -2.59 3.50 35.88; -1.31 2.60 35.88; -1.31 1.70 34.60; -0.03 4.40 34.60; -2.59 3.50 33.33; -1.31 2.60 33.33; -1.31 1.70 32.05; -0.03 4.40 32.05; -0.03 3.50 30.78; -1.31 2.60 30.78; -1.31 1.70 29.50; -0.03 4.40 29.50; -2.59 3.50 28.23; -1.31 2.60 28.23; -1.31 1.70 26.95; -0.03 4.40 26.95; -0.04 3.50 25.67; -1.31 2.60 25.67; -1.31 1.70 24.38; -0.03 4.40 24.38; -0.04 3.50 23.09; -1.31 2.60 23.10; -1.34 1.70 21.76; -0.03 4.41 21.77; 0.01 3.38 20.53; -1.35 2.67 20.53; 0.06 0.27 6.00; 1.03 4.35 7.02; 1.77 2.69 7.88; -0.80 1.77 8.46; 1.01 1.61 9.29; 0.23 3.22 10.16; 0.23 0.51 10.72; 1.01 4.31 11.58; 1.78 2.70 12.43; -0.77 1.79 13.00; 1.01 1.61 13.85; 0.23 3.23 14.70; 0.24 0.51 15.28; 1.02 4.30 16.13; 1.74 2.58 16.87; -0.65 1.78 17.51; 1.11 1.66 18.54; 0.29 3.62 19.05; -2.50 2.07 6.00; -1.53 6.15 7.02; -0.78 4.49 7.88; -3.35 3.57 8.46; -1.54 3.42 9.29; -2.32 5.03 10.16; -2.32 2.32 10.72; -1.54 6.12 11.58; -0.77 4.50 12.43; -3.33 3.60 13.00; -1.54 3.41 13.85; -2.30 5.04 14.67; -2.30 2.33 15.30; -1.56 6.11 16.13; -0.84 4.44 16.89; -3.44 3.48 17.68; -1.51 3.31 18.34; -2.41 4.57 19.47"}, "run_times": ["structure search with the learned potential PET-MAD and D3 (138 atoms): 373 s on 16 vCPUs (AMD EPYC).", "r²SCAN+rVV10 relaxation of the stack in our DFT code (138 atoms): 365 s on 16 vCPUs (AMD EPYC).", "r²SCAN+rVV10 gating of the stack with frozen ions in our DFT code (138 atoms): 809 s on 16 vCPUs (Intel Xeon).", "r²SCAN+rVV10 gating of the stack with relaxed ions in our DFT code (138 atoms): 1,098 s on 32 vCPUs (AMD EPYC).", "r²SCAN+rVV10 dielectric response of the bulk crystal in our DFT code (2 atoms): 13 s on 16 vCPUs (AMD EPYC)."]}